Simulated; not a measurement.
{"formula": "Ba3InRuIrO9", "space_group": "P6_3mc", "property": "relaxed structure and formation energy", "method": {"name": "r²SCAN", "program": "dft", "known_error": "On oxides and halides in our tests, it missed measured formation enthalpies by 0.07 eV per atom and volumes by 1% on average. Its competing phases and elements may have used one too. Put on one zero, their energies agreed within 0.13 meV per atom in nine of ten, but about one magnetic run in fifty ended in another state."}, "notes": ["A learned potential took the relaxation's first steps, and DFT finished it. No distortion of lower symmetry was looked for, except any that an order of spins or orbitals brings, so the crystal may be unstable against one.", "The values with spin–orbit coupling rest on a further run, with no atom moved and the spins started along c. All the others leave it out.", "The hull is built from a list of measured and predicted phases of these elements, in the same method. Most of those were relaxed by a learned potential and then loosely by DFT, which in a few left the potential's cell as it was.", "In our tests the cohesive energies of 22 transition metals missed by 0.4 eV per atom on average, and a compound carries its elements' errors in proportion.", "A label such as Ba1 counts that element's sites, in the structure's order.", "Our list of phases has no other structure of this formula, so none was compared.", "The relaxed crystal is itself among the listed phases, one from the Materials Project.", "Its gap is called direct or indirect in the zone of the magnetic cell, which is twice as large as the crystal's primitive cell and folds its bands.", "The magnetic orders were compared without spin–orbit coupling, which is strong on Ru, and can change which is lowest.", "r²SCAN can choose the wrong magnetic order, or give one to a crystal that really has none."], "caution": "Some of these results are doubtful; see the notes after them.", "values": {"formation_energy_eV_per_atom": -2.076, "energy_above_hull_meV_per_atom": 10, "cohesive_energy_eV_per_atom": 5.24, "band_gap_eV": 0.37, "gap_is_direct": true, "least_direct_gap_eV": 0.37, "density_g_per_cm3": 7.58, "volume_Å3_per_atom": 14.08, "magnetic_order": "antiferromagnetic", "kind_of_order_is_decided_in_this_method": true, "net_moment_μB_per_formula_unit": 0.0, "formation_energy_with_spin_orbit_eV_per_atom": -2.085, "band_gap_with_spin_orbit_eV": 0.31, "dimensions_of_bonding": 3, "is_polar": true, "nearest_neighbours_Å": {"Ru–O": 1.94, "Ir–O": 1.99, "In–O": 2.12, "Ba–O": 2.91}, "neighbours": {"Ba1 and Ba2": "12 O at 2.92 to 3.01 Å", "Ba3": "12 O (3 at 2.91, 6 at 2.92 and 3 at 2.93 Å) [BaO₁₂ cuboctahedron]", "In": "6 O (3 at 2.12 and 3 at 2.15 Å) [InO₆ octahedron]", "Ru": "6 O (3 at 1.94 and 3 at 2.00 Å) and 1 Ir at 2.50 Å [RuO₆ octahedron, angles 86 to 92°]", "Ir": "6 O (3 at 1.99 and 3 at 2.02 Å) and 1 Ru at 2.50 Å [IrO₆ octahedron, angles 85 to 93°]", "O1": "1 Ru at 1.94 Å, 1 In at 2.15 Å (Ru–O–In 178°) and 4 Ba (2 at 2.92, 1 at 2.94 and 1 at 3.01 Å)", "O2": "1 Ir at 1.99 Å, 1 In at 2.12 Å (Ir–O–In 179°) and 4 Ba (1 at 2.91, 2 at 2.92 and 1 at 2.95 Å)", "O3": "1 Ru at 2.00 Å, 1 Ir at 2.02 Å (Ru–O–Ir 77°) and 4 Ba (2 at 2.92 and 2 at 2.93 Å)"}, "shortest_distances_of_other_pairs_Å": {"Ba–Ir": 3.52, "Ba–Ru": 3.54, "Ba–In": 3.57}, "lowest_mixture_of_other_formulas": [{"formula": "Ba2InRuO6", "space_group": "Fm-3m", "share_of_atoms": 0.667, "formation_energy_eV_per_atom": -2.215, "structure_is_from": "Alexandria"}, {"formula": "BaIrO3", "space_group": "Pnma", "share_of_atoms": 0.333, "formation_energy_eV_per_atom": -1.826, "structure_is_from": "our own calculations"}], "energy_above_that_mixture_meV_per_atom": 10}, "structure": {"cell": {"a": 5.83, "c": 14.35}, "sites": [["Ba", "2a", 0, 0, 0], ["Ba", "2b", "1/3", "2/3", 0.1581], ["Ba", "2b", "1/3", "2/3", 0.8347], ["In", "2a", 0, 0, 0.2486], ["Ru", "2b", "1/3", "2/3", 0.4106], ["Ir", "2b", "1/3", "2/3", 0.5851], ["O", "6c", 0.1737, 0.8263, 0.3353], ["O", "6c", 0.1735, 0.8265, 0.6658], ["O", "6c", 0.4892, 0.5108, 0.4965]], "relaxed_in": "r²SCAN", "before_relaxation": {"source": "a calculated one from the Materials Project", "space_group": "P6_3mc", "cell": {"a": 5.907, "c": 14.545}, "sites": [["Ba", "2a", 0, 0, 0], ["Ba", "2b", "1/3", "2/3", 0.1601], ["Ba", "2b", "1/3", "2/3", 0.8352], ["In", "2a", 0, 0, 0.2491], ["Ru", "2b", "1/3", "2/3", 0.4112], ["Ir", "2b", "1/3", "2/3", 0.5857], ["O", "6c", 0.1734, 0.8266, 0.3349], ["O", "6c", 0.1738, 0.8262, 0.6662], ["O", "6c", 0.4884, 0.5116, 0.4982]]}}, "notes_on_the_results": {"notes": ["Through its 12 O, Ba1 shares faces with 6 Ba, 2 In, 3 Ru and 3 Ir, and corners with 12 Ba. Through its 12 O, Ba2 shares faces with 7 Ba, 3 In, 1 Ru and 3 Ir, and corners with 9 Ba and 3 Ru. Through its 12 O, Ba3 shares faces with 7 Ba, 3 In, 3 Ru and 1 Ir, and corners with 9 Ba and 3 Ir. Through its 6 O, In shares faces with 8 Ba, and corners with 3 Ru and 3 Ir. Through its 6 O, Ru shares faces with 7 Ba and 1 Ir, and corners with 3 Ba and 3 In. Through its 6 O, Ir shares faces with 7 Ba and 1 Ru, and corners with 3 Ba and 3 In.", "The formation energy is relative to bcc Ba, tetragonal In, hcp Ru, fcc Ir and O₂ molecules.", "The Ba₂InRuO₆ in the mixture lies 30 meV per atom below a measured form, which is in space group P-3m1 (COD 1528016).", "The BaIrO₃ in the mixture lies 11 meV per atom below a measured form, which is in space group C2/m (COD 4124001).", "Spin–orbit coupling changes the gap by at most a third, and on average narrows the direct gaps by under a third of the least one, so the bands are taken not to be inverted by it. Its band edges weren't searched for again with spin–orbit coupling, so its gap with that may be too wide.", "Without a U, the gap in r²SCAN of a compound with moments on an open d shell can be several times too narrow."]}, "run_times": {"relaxation_and_ground_state": ["The learned potential PET-MAD, first guess at the structure, which DFT may not use (30 atoms): 13 s on 4 vCPUs (AMD EPYC).", "r²SCAN single point, 3 runs (30 atoms): from 25 s (50 k-points, light settings) to 47 s (50 k-points, spin-polarised, light settings) on 4 vCPUs (AMD EPYC), summing to 1.9 min.", "r²SCAN single point, 10 runs (spin-polarised): from 19 s (30 atoms, 50 k-points, light settings) to 2.4 min (60 atoms, 72 k-points) on 16 vCPUs (AMD EPYC), summing to 8.0 min.", "r²SCAN relaxation (30 atoms, 50 k-points, spin-polarised, 6 steps): 34 s on 16 vCPUs (AMD EPYC).", "r²SCAN single point with band energies, 3 runs (60 atoms, spin-polarised): from 58 s (16 k-points, bands at 10 k-points) to 4.2 min (72 k-points, bands at 66 k-points) on 16 vCPUs (AMD EPYC), summing to 7.6 min.", "r²SCAN+SOC single point with band energies (60 atoms, 16 k-points, bands at 10 k-points): 23 min on 16 vCPUs (AMD EPYC).", "Together these used 11 vCPU-hours."]}}